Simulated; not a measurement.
{"formula": "FeSb2F8", "space_group": "P-1", "property": "refractive index and optical absorption", "method": {"name": "r²SCAN+U+rVV10 by independent particles, moved to HSE06's gap, without excitons, local fields, phonons or spin–orbit coupling", "program": "dft", "known_error": "We have no test on magnets, and in our tests on 54 other crystals with direct gaps over 1.2 eV, it missed the refractive index measured below the gap by 3% on average."}, "notes": ["In a magnet one shift for all transitions is crude, and those within an ion's own shell, which colour many such crystals, are missing. Local fields would lower the index and the absorption most for light polarised perpendicular to its layers. In our tests on four layered semiconductors, that index less the one within the layers was 0.2 to 0.6 too high, so a large birefringence may be half the real one, and a small one many times too small or of the wrong sign. If p, d or f levels of Sb form a band edge, spin–orbit coupling mixes them, which can brighten a weak or forbidden transition, though not one that parity forbids, and can shrink the spread between polarisations.", "The onsets share the error of HSE06's gap. In our tests on 44 magnetic insulators of 3d metals, HSE06 missed the measured gap, mostly an edge of absorption, by 0.7 eV on average, and was usually too wide.", "The remaining notes are on the crystal's structure and ground state.", "In our tests on five chlorides and bromides, the gap in r²SCAN with a U was up to 1.5 eV too narrow. We have tested no fluoride, whose gap may be several eV too narrow.", "r²SCAN+U+rVV10 can choose the wrong magnetic order, or give one to a crystal that really has none.", "With a U, an order of the d orbitals can distort a crystal far more than it really does."], "caution": "Some of these results are doubtful; see the notes after them.", "structure": {"cell": {"a": 5.102, "b": 5.735, "c": 5.905, "alpha": 73.57, "beta": 74.88, "gamma": 77.75}, "sites": [["Fe", "1a", 0, 0, 0], ["Sb", "2i", 0.314, 0.34, 0.3344], ["F", "2i", 0.0926, 0.6309, 0.5861], ["F", "2i", 0.2233, 0.6396, 0.0537], ["F", "2i", 0.2405, 0.0575, 0.6688], ["F", "2i", 0.2762, 0.1209, 0.1432]], "relaxed_in": "r²SCAN+U+rVV10 (U = 2.5 eV on Fe)", "starting_structure": "a calculated one from the Alexandria database"}, "values": {"refractive_index_at_long_wavelengths": 1.7, "electronic_permittivity": 2.9, "refractive_index_at_589_nm": 1.73, "refractive_index_at_589_nm_by_polarisation": {"at 7° from a": 1.68, "nearly perpendicular to the ac plane": 1.75, "at 20° from c": 1.76}, "birefringence_at_long_wavelengths": 0.079, "birefringence_at_589_nm": 0.086, "abbe_number": 32, "onset_of_direct_absorption_at_1_per_μm_eV": 5.54, "onset_above_band_gap_eV": 1.62, "onset_of_direct_absorption_at_10_per_μm_eV": 5.62, "direct_absorption_at_589_nm_per_μm": 0, "efficiency_of_an_ideal_solar_cell_0.5_μm_thick_by_direct_absorption_percent": 0.0}, "ground_state": {"method": "r²SCAN+U+rVV10", "program": "dft", "energy_above_hull_meV_per_atom": 24, "magnetic_order": "antiferromagnetic"}, "notes_on_the_results": {"notes": ["Every transition is moved up by 0.57 eV, which makes the least direct gap 3.97 eV, as in HSE06. The band gap in HSE06 is 3.92 eV, and without phonons nothing is absorbed between the two.", "The transition across r²SCAN+U+rVV10's least direct gap is weak: its Kane energy 2|p|²/m is 0.02 eV, as a mean over polarisations. The first transition at that point whose mean Kane energy is 1 eV or more lies 1.67 eV higher.", "Direct absorption that is under 1 per μm, but can still matter in a thick piece, begins at the least direct gap of 3.97 eV.", "Some polarisation reaches 1 per μm at 3.99 eV, but from 4.34 to 5.53 eV none does, and only at 5.62 eV do they all. The first polarisation lies at 21° from b and the last at 27° from a, 83° apart. In between, the strongest absorption falls back to 0.28 per μm, at 4.92 eV.", "Up to 11 eV, the mean ε₂, smoothed, has peaks of 3.3 at 6.8 eV and 2.8 at 8.2 eV.", "A weaker band lies below the main absorption, and the onset at 1 per μm may be either's.", "The remaining notes are on the crystal's structure and ground state.", "The crystal's relaxation began in space group C2/m with 11 atoms in the primitive cell, and didn't keep that symmetry."]}, "run_times": {"this_property": ["HSE06 single point with band energies (22 atoms, 24 k-points, bands at 5 k-points, spin-polarised): 75 s on 16 vCPUs (AMD EPYC).", "r²SCAN+U+rVV10 single point with independent-particle optics, 2 runs (22 atoms, 144 k-points, spin-polarised): 94 s (1 k-point for the optics, 46 empty bands) and 25 min (78 empty bands) on 16 vCPUs (AMD EPYC).", "Together these used 7.5 vCPU-hours."]}}